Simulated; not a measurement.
{"formula": "Y2IrPtIn4", "space_group": "Amm2", "property": "electric field gradients and quadrupole couplings", "method": {"name": "r²SCAN", "program": "dft", "known_error": "These runs use's own PAW data, which differ from the ground state's."}, "notes": ["The gradients are for atoms at rest. Vzz is the tensor's principal value of largest size. A coupling is the size of eQVzz/h, for the isotope's tabulated quadrupole moment Q (Stone, IAEA, INDC(NDS)-0833, 2021). A site's number counts its element's sites in the structure's order.", "Spin–orbit coupling is left out, which can move the gradients at and beside Ir, Pt and In. In our tests it moved some heavy elements' by next to nothing, and Bi's in Bi₂Se₃ by over half.", "We haven't compared a gradient at Pt with measurement, so the known error doesn't cover it."], "caution": "Some of these results are doubtful; see the notes after them.", "structure": {"cell": {"a": 7.7, "b": 4.382, "c": 10.4}, "sites": [["Y", "2a", 0, 0, 0], ["Y", "2b", 0.5, 0, 0.1445], ["Ir", "2a", 0, 0, 0.2887], ["Pt", "2b", 0.5, 0, 0.8568], ["In", "4c", 0.1983, 0, 0.7131], ["In", "4c", 0.2988, 0, 0.4324]], "relaxed_in": "r²SCAN", "starting_structure": "a calculated one from the Open Quantum Materials Database"}, "values": {"sites": {"Y1": {"Vzz_1e21_V_per_m2": 9.9, "asymmetry": 0.98}, "Y2": {"Vzz_1e21_V_per_m2": 8.27, "asymmetry": 0.84}, "Ir": {"Vzz_1e21_V_per_m2": 6.82, "asymmetry": 0.87, "Vzz_axis": "along a", "isotope": "191Ir", "quadrupole_coupling_size_MHz": 135, "highest_NQR_line_MHz": 75.3}, "Pt": {"Vzz_1e21_V_per_m2": 8.34, "asymmetry": 0.35}, "In1": {"Vzz_1e21_V_per_m2": 9.9, "asymmetry": 0.18, "isotope": "115In", "quadrupole_coupling_size_MHz": 185, "highest_NQR_line_MHz": 30.7}, "In2": {"Vzz_1e21_V_per_m2": 7.73, "asymmetry": 0.62, "isotope": "115In", "quadrupole_coupling_size_MHz": 144, "highest_NQR_line_MHz": 23.3}}}, "ground_state": {"method": "r²SCAN", "program": "dft", "energy_above_hull_meV_per_atom": 7, "magnetic_order": "none"}, "notes_on_the_results": {"notes": ["By Löwdin's projections in the DFT code, Ir's d orbitals hold 8.21 electrons, and dxy + dx²−y² − (dxz + dyz)/2 − dz² is +0.08, with z along the axis of Vzz. These counts move charge from anions to cations, so they compare only between sites with like neighbours, and to about 0.03 electron. A positive imbalance makes Vzz more positive, but uneven p orbitals, which aren't counted, often outweigh it.", "The gradient at Pt is what is left of large parts that cancel.", "The gradient at Ir is less sure than the known error says.", "At Y1, Y2, Pt, In1 and In2, a coarser mesh of k-points may change the gradient by up to a quarter, or by 0.04 × 10²¹ V/m² where it is small.", "Where the asymmetry is near 1, Vzz's sign and axis say little."]}, "run_times": {"this_property": ["r²SCAN single point with electric field gradients (8 atoms, 2,240 k-points): 1.8 min on 4 vCPUs (Intel Xeon).", "r²SCAN single point with electric field gradients on a coarser k-mesh as a check (8 atoms, 1,080 k-points): 95 s on 4 vCPUs (Intel Xeon).", "r²SCAN single point (8 atoms, 540 k-points): 43 s on 4 vCPUs (AMD EPYC).", "Together these used 16 vCPU-minutes."]}}